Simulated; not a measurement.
{"formula": "Ag2AuGa8", "space_group": "C2/m", "property": "orbital make-up of the electronic states", "method": {"name": "r²SCAN, with Löwdin's projections of the states", "program": "our DFT code", "known_error": "In our tests on 61 crystals, our DFT code and VASP agreed within 0.05 eV on a centre and 1 point on a share nine times in ten, but another choice of orbitals often changes a share by 10 to 60% of itself, and typically moves a centre by 0.1 eV, or by 0.3 for an early metal's d and 0.7 for a metal's p."}, "notes": ["Our DFT code projects the states on free atoms' orbitals, made orthogonal by Löwdin's method, and our own script averages over energy, so counts and shares are approximate.", "A shell's centre is the mean energy of the middle 80% of its filled states, over all its element's atoms, and its marks are the means around their 10% and 90% points. Its count includes its share of the bonds, so a formally empty shell has one too.", "Energies are from the Fermi level, and states are counted down to −12 eV, or −17 for Ga 4s and Ga 4p. A shell may have gaps between its marks, so its centre is a mean and needn't be a level. Weight in a distant band can pull a mark far out, and the centre too.", "Densities of states are of both spins, and are converged to about 5%, except beside narrow peaks and in dips. Those at the Fermi level are averaged over about 0.1 eV, so beside a steep edge they take in its tail.", "The rest of the states lies in shells that aren't named, such as most elements' outer s, or in no orbital, as between the atoms. Most metals' empty p shells aren't projected on, so their neighbours' counts and shares take in part of that weight.", "These states are calculated without spin–orbit coupling, which would split Au 5d."], "caution": "The crystal's structure or ground state is in some doubt; see the notes after the results.", "values": {"filled_shells": {"Ag 4d": {"electrons_per_atom": 9.7, "centre_eV": -5.26, "lower_mark_eV": -6.2, "upper_mark_eV": -4.1}, "Au 5d": {"electrons_per_atom": 9.5, "centre_eV": -5.64, "lower_mark_eV": -6.9, "upper_mark_eV": -4.0}, "Ga 4s": {"electrons_per_atom": 1.2, "centre_eV": -6.11, "lower_mark_eV": -10.0, "upper_mark_eV": -1.3}, "Ga 4p": {"electrons_per_atom": 2.0, "centre_eV": -4.03, "lower_mark_eV": -8.7, "upper_mark_eV": -0.7}}, "states_at_the_fermi_level_per_eV_per_atom": 0.29, "mean_states_per_eV_per_atom_in_ranges_from_the_fermi_level": {"−1.5 to 0 eV": 0.33, "−0.3 to 0 eV": 0.29, "0 to 0.3 eV": 0.3, "0 to 1.5 eV": 0.33}, "shares_at_the_fermi_level_percent": {"Ga 4p": 62, "Ga 4s": 22, "Ag 4d": 4, "Au 5d": 3, "the rest": 9}, "states_at_the_fermi_level_per_eV_per_atom_of_its_element": {"Ag 4d": 0.057, "Au 5d": 0.095, "Ga 4s": 0.09, "Ga 4p": 0.25}}, "structure": {"cell": {"a": 13.646, "b": 4.289, "c": 7.312, "beta": 107.48}, "sites": [["Ag", "4i", 0.3965, 0, 0.3796], ["Au", "2a", 0, 0, 0], ["Ga", "4i", 0.0576, 0, 0.3737], ["Ga", "4i", 0.1746, 0, 0.8753], ["Ga", "4i", 0.2643, 0, 0.6023], ["Ga", "4i", 0.3823, 0, -0.0376]], "relaxed_in": "r²SCAN", "starting_structure": "a calculated one from the Alexandria database"}, "ground_state": {"method": "r²SCAN", "program": "our DFT code", "energy_above_hull_meV_per_atom": 105, "magnetic_order": "none"}, "notes_on_the_results": {"notes": ["Within 1.5 eV of the Fermi level the density of states, per eV and atom and averaged over about 0.1 eV, is highest (0.39) at +1.15 eV. Within 1.5 eV of the Fermi level it is lowest (0.28) at −0.05 eV.", "The remaining notes are on the crystal's structure and ground state.", "The crystal's relaxation moved far from the starting structure.", "Started from a learned potential's guess instead, DFT relaxes the crystal into another form, with space group Immm and 18.50 Å³ per atom, which is 8 meV per atom lower, and which the energy above the hull doesn't count."]}, "run_times": {"this_property": ["Our DFT code, r²SCAN single point with density of states (11 atoms, 405 k-points, 2,560-point k-mesh for the density of states): 2.1 min on 16 vCPUs (Intel Xeon)."]}}